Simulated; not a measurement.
{"formula": "RuAs2", "space_group": "Pnnm", "property": "phonon spectrum", "method": {"name": "harmonic phonons by finite displacements in r²SCAN", "program": "The DFT code for the forces and phonopy 4.13 for the interpolation, with our own scripts for the force constants and sums", "known_error": "In our tests of r²SCAN on insulators without moments, the highest optical frequency at Γ, without any longitudinal shift, was typically 1.3% from the measured one (91 crystals) and the entropy at 298 K 1.2% (62), with nine in ten within about 6 and 4%, but one soft polar mode was 30% too low."}, "notes": ["The force constants are from frozen waves at 9 distinct wavevectors, on a superlattice that is at least 12 Å across.", "The LO–TO splitting is from Born charges and ε∞ found by perturbation theory with r²SCAN.", "The optical frequencies at Γ are without the shift of the longitudinal modes.", "The sums over the modes are given whether or not the crystal survives to each temperature, and leave out anharmonicity and thermal expansion.", "An instability between the calculated wavevectors could be missed, as could a weak one to a uniform strain.", "The Debye temperature is that of a Debye spectrum with the same mean frequency, and can lie far from the usual one, which rests on the sound waves.", "The dispersion's lines are in the reciprocal axes of the conventional cell, and run from Γ up to the wave that doubles the primitive cell. A point with * is interpolated, which is least sure for the lowest branches, and can make a real mode imaginary. At ζ = 0 the longitudinal modes have their shift for that direction.", "Wavevectors q are in the reciprocal axes of the conventional cell."], "structure": {"cell": {"a": 5.435, "b": 6.202, "c": 3.001}, "sites": [["Ru", "2a", 0, 0, 0], ["As", "4g", 0.1708, 0.3668, 0]], "relaxed_in": "r²SCAN", "starting_structure": "a measured one from the Crystallography Open Database"}, "values": {"has_imaginary_modes": false, "highest_frequency_cm-1": 311, "optical_frequencies_at_gamma_cm-1": [134, 150, 155, 158, 178, 185, 203, 217, 218, 248, 255, 263, 278, 280, 302], "highest_longitudinal_frequency_at_gamma_cm-1": 311, "frequencies_at_zone_boundary_cm-1": {"q = (0, 1/2, 0)": [83, 83, 103, 103, 155, 155, 165, 165, 190, 190, 197, 197, 265, 265, 281, 281, 297, 297], "q = (1/2, 0, 1/2)": [94, 94, 145, 145, 197, 197, 230, 230, 238, 238, 248, 248, 251, 251, 271, 271, 275, 275], "q = (1/2, 0, 0)": [111, 111, 116, 116, 147, 147, 168, 168, 183, 183, 196, 196, 267, 267, 276, 276, 309, 309], "q = (1/2, 1/2, 0)": [116, 116, 126, 126, 146, 146, 150, 150, 194, 194, 203, 203, 270, 270, 271, 271, 299, 299], "q = (0, 0, 1/2)": [117, 117, 181, 181, 201, 201, 214, 214, 232, 232, 234, 234, 253, 253, 260, 260, 290, 290], "q = (1/2, 1/2, 1/2)": [131, 131, 138, 138, 194, 194, 199, 199, 241, 241, 256, 256, 257, 257, 273, 273, 281, 281], "q = (0, 1/2, 1/2)": [143, 143, 169, 169, 192, 192, 219, 219, 230, 230, 246, 246, 253, 253, 257, 257, 290, 290]}, "dispersion_cm-1": {"(ζ, 0, 0)": {"ζ = 0": [0, 0, 0, 134, 150, 155, 158, 183, 185, 203, 217, 219, 248, 255, 278, 280, 302, 311], "ζ = 1/8*": [30, 33, 48, 135, 150, 156, 157, 177, 185, 203, 214, 216, 252, 257, 273, 283, 304, 310], "ζ = 1/4*": [60, 64, 93, 136, 150, 150, 161, 163, 188, 202, 203, 210, 260, 263, 268, 283, 306, 310], "ζ = 3/8*": [87, 92, 128, 129, 146, 148, 148, 167, 192, 192, 197, 200, 265, 266, 270, 281, 308, 310], "ζ = 1/2": [111, 111, 116, 116, 147, 147, 168, 168, 183, 183, 196, 196, 267, 267, 276, 276, 309, 309]}, "(0, ζ, 0)": {"ζ = 0": [0, 0, 0, 134, 150, 158, 160, 178, 185, 203, 218, 224, 248, 255, 263, 278, 302, 305], "ζ = 1/8*": [20, 30, 45, 130, 151, 155, 158, 178, 186, 203, 215, 220, 250, 260, 264, 277, 302, 304], "ζ = 1/4*": [41, 58, 88, 118, 145, 152, 157, 179, 190, 201, 206, 210, 255, 267, 270, 277, 301, 301], "ζ = 3/8*": [62, 83, 102, 115, 140, 153, 156, 182, 189, 194, 199, 199, 260, 268, 278, 278, 297, 299], "ζ = 1/2": [83, 83, 103, 103, 155, 155, 165, 165, 190, 190, 197, 197, 265, 265, 281, 281, 297, 297]}, "(0, 0, ζ)": {"ζ = 0": [0, 0, 0, 134, 150, 155, 158, 178, 185, 217, 218, 248, 255, 263, 278, 280, 295, 302], "ζ = 1/8*": [46, 55, 79, 152, 161, 163, 171, 177, 201, 217, 221, 248, 253, 260, 275, 276, 297, 298], "ζ = 1/4*": [81, 99, 142, 171, 180, 182, 184, 193, 219, 226, 229, 248, 250, 257, 267, 269, 290, 298], "ζ = 3/8*": [104, 120, 173, 185, 187, 192, 204, 210, 226, 231, 235, 244, 249, 258, 261, 262, 287, 295], "ζ = 1/2": [117, 117, 181, 181, 201, 201, 214, 214, 232, 232, 234, 234, 253, 253, 260, 260, 290, 290]}}, "density_of_states": {"bin_width_cm-1": 20, "percent_of_modes": [0, 0, 0, 1, 2, 5, 6, 9, 10, 10, 9, 8, 13, 15, 10, 1]}, "mean_frequency_cm-1": 209, "mean_frequency_by_element_cm-1": {"Ru": 209, "As": 209}, "debye_temperature_of_the_mean_frequency_K": 401, "widest_gap_cm-1": 0, "zero_point_energy_meV_per_atom": 38.9, "vibrational_free_energy_meV_per_atom": {"50 K": 39, "100 K": 37, "200 K": 24, "298 K": 0, "600 K": -113, "1000 K": -323}, "vibrational_entropy_J_per_K_mol_atoms": {"50 K": 1.2, "100 K": 6.6, "200 K": 18.4, "298 K": 27.1, "600 K": 43.7, "1000 K": 56.3}, "isochoric_heat_capacity_J_per_K_mol_atoms": {"50 K": 3.7, "100 K": 12.6, "200 K": 20.5, "298 K": 22.8, "600 K": 24.4, "1000 K": 24.7}, "isochoric_specific_heat_at_298_K_J_per_g_K": 0.273, "mean_on_site_force_constant_N_per_m": {"Ru": 280, "As": 209}, "rms_displacement_along_one_axis_at_298_K_Å": {"Ru": 0.051, "As": 0.059}, "rms_displacement_along_one_axis_at_0_K_Å": {"Ru": 0.03, "As": 0.035}, "rms_displacement_by_axis_at_298_K_Å": {"Ru": {"a": 0.053, "b": 0.051, "c": 0.05}, "As": {"a": 0.056, "b": 0.058, "c": 0.063}}}, "ground_state": {"method": "r²SCAN", "program": "dft", "energy_above_hull_meV_per_atom": 0, "magnetic_order": "none"}, "notes_on_the_results": {"notes": ["The zone's boundary is listed only where a wave doubles the cell. The softest mode there has 69% of its kinetic energy on As and 31% on Ru, and moves the atoms mostly along c. As moves furthest.", "The spectrum has no gap wider than 6 cm⁻¹.", "The remaining notes are on the crystal's structure and ground state.", "At its size, the gap in r²SCAN is typically 20 to 40% too narrow, by our tests, and can be under half the real one."]}, "run_times": {"this_property": ["r²SCAN single point, 9 runs (6 atoms, 512 k-points): 16 to 37 s each on 4 vCPUs (AMD EPYC), summing to 4.9 min.", "r²SCAN single point, 31 runs: from 19 s to 77 s (both of those: 12 atoms, 256 k-points) on 16 vCPUs, summing to 21 min.", "r²SCAN DFPT permittivity and Born charges with their ground state (6 atoms, 224 k-points, further k-points of its own for the field's response): 25 s on 16 vCPUs (Intel Xeon).", "phonopy, phonon spectrum and thermal properties from given force constants (6 atoms): 1 s on 4 vCPUs (Intel Xeon).", "phonopy, phonon density of states from given force constants (6 atoms): 1 s on 4 vCPUs (Intel Xeon).", "phonopy, phonon dispersion from given force constants (6 atoms): 1 s on 4 vCPUs (Intel Xeon).", "Together these used 6.1 vCPU-hours."]}}